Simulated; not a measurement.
{"formula": "VOF3", "space_group": "P2_1/c", "property": "point defect", "of": {"defect": "interstitial F"}, "method": {"name": "r²SCAN+rVV10 supercell at one k-point, searched from several starting structures in PBEsol, relaxed in VASP, given its energies by single points in our DFT code, corrected for its size, and set against HSE06's band edges", "program": "VASP 6.6.1 for the supercells' structures, with our DFT code for their energies, our DFT code for the band edges and the permittivity, and pydefect 0.10.1 for the correction", "known_error": "This sort of defect wasn't checked systematically, but donors' levels deeper than 0.1 eV were 0.4 eV from measured ones on average, and anion vacancies' 0.6 eV; formation energies were 0.5 eV off for Schottky and Frenkel pairs, nearly all in halides, and a like calculation of neutral oxygen vacancies was 0.8 eV off. All those tests but the oxygen vacancies' had VASP's energies for the supercells, and not our DFT code's. The cells weren't relaxed again in our DFT code, which would usually change the energies only slightly. A capture's relaxation and emission peak are more sensitive to that."}, "notes": ["Charges from +3 to −1 were calculated, in a supercell of 80 atoms whose images lie 10.7 Å apart. There, at one mean-value k-point, away from Γ, VASP relaxed 16 defect structures with PBEsol, and then, with r²SCAN+rVV10, the best at each charge that the defect held. A relaxation stops, often at its first step in the second functional, once it is predicted to gain under 4 meV more in the first or 8 meV in the second, and that gain is counted. One that runs out of steps may have up to 50 meV left. The size correction (after Kumagai and Oba) uses a static permittivity of 3.7 to 6.4 by axis.", "The remaining notes are on the crystal's structure and ground state.", "In our tests on thirteen oxides of pentavalent V, the gap in r²SCAN was from 13% narrower than the measured one to 30% wider, and more often wider."], "caution": "Some of these results are doubtful; see the notes after them.", "values": {"host_band_gap_eV": 5.4, "stable_charges": [1, 0, -1], "transition_levels": [{"charges": "+1/0", "above_valence_band_eV": 2.44, "below_conduction_band_eV": 2.96}, {"charges": "0/-1", "above_valence_band_eV": 3.04, "below_conduction_band_eV": 2.36}], "formation_energy_with_fermi_level_at_valence_band_top_eV": {"+2": 1.28, "+1": 0.67, "0": 3.12, "-1": 6.15}, "formation_energy_with_fermi_level_in_mid_gap_eV": 3.12, "growth_for_these_energies": {"chemical_potentials_from_elements_at_0_K_eV": {"F": -2.26}, "in_equilibrium_with": ["solid VF₄", "solid VOF₂ from our own calculations"]}, "unpaired_electrons": {"+1": 0, "0": 1, "-1": 0}}, "structure": {"cell": {"a": 5.483, "b": 4.991, "c": 9.255, "beta": 91.19}, "sites": [["V", "4e", 0.1746, 0.0836, 0.3758], ["O", "4e", 0.3029, 0.1664, 0.9406], ["F", "4e", 0.0478, 0.2066, 0.2102], ["F", "4e", 0.1537, 0.6365, 0.0458], ["F", "4e", 0.4105, 0.6105, 0.8146]], "relaxed_in": "r²SCAN+rVV10", "starting_structure": "a measured one from the Crystallography Open Database"}, "ground_state": {"method": "r²SCAN+rVV10", "program": "our DFT code", "energy_above_hull_meV_per_atom": 0, "magnetic_order": "none"}, "notes_on_the_results": {"notes": ["Aligned by the mean electrostatic potential, HSE06's valence-band top lies 0.89 eV below r²SCAN+rVV10's, and its conduction-band bottom 0.77 eV above r²SCAN+rVV10's, whose gap is 3.74 eV with the supercell's settings. Unless it is said below, a deep level stays put while those edges move, so its depth changes by that edge's shift.", "The formation energies and levels are from single points in our DFT code with r²SCAN+rVV10, at the same k-point, on the structures that VASP relaxed: the perfect cell's and the defect's at charges of +3, +2, +1, 0 and −1. The elements' energies are our DFT code's too, as the chemical potentials are. The structures, the spins, the orbitals that decide which states count and the relaxation that follows a capture are VASP's. So are r²SCAN's own gap and band edges above, and the energy by which the perfect crystal traps a carrier, which therefore compares only roughly with the energies here.", "At a charge of −1, it has 1 V at 1.74 Å, and 2 F atoms have moved 0.7 to 0.8 Å away from it. At a charge of 0, with one unpaired electron and 61% of the atoms' spin on one O, it has 1 V at 1.82 Å and 1 O at 1.95 Å, and one O atom has moved 0.8 Å away from it. At a charge of +1, it has 1 O at 1.38 Å.", "By these energies the crystal can't form from F₂ and O₂ at 1000 K and 1 bar (−1.09 eV for F and −1.10 eV for O), so the growth that needs the least of those gases is taken, whether or not it is the best. From its element at 0 K, whatever else that would form, it costs 2.26 eV less.", "With the Fermi level at the valence-band top, the formation energy is 2.45 eV at a charge of +3. By these runs that charge is never stable, and in a larger cell the defect may not keep it.", "At a charge of +2, where it isn't stable, the last carriers may be the band's own, which only so small a cell holds near the defect. Each charge's spin was chosen at a k-point that splits degenerate levels, and in PBEsol unless another came close there, so a higher one may be the true one. Only its likeliest places were calculated, so a lower one may have been missed. Only the nearest neighbours are listed, so longer bonds may be left out. In such a compound of V, HSE06's gap may be too wide as well as too narrow, and the levels' depths err with it. The edges' error also passes into the formation energies of charged states, and of those with a shallow or localised carrier.", "At one or more charges, the potentials at the distant atoms, on which the correction for the supercell's size is aligned, disagree among themselves. So that correction is unusually uncertain there, and the values that it's likeliest to spoil aren't given."]}, "run_times": {"this_property": ["Our DFT code, r²SCAN single point (20 atoms, 36 k-points): 10 s on 4 vCPUs (AMD EPYC).", "Our DFT code, r²SCAN single point (20 atoms, 150 k-points): 8 s on 16 vCPUs (AMD EPYC).", "Our DFT code, r²SCAN single point with band energies, 2 runs (20 atoms, 36 k-points): 7 s (bands at 46 k-points) and 9 s (bands at 93 k-points) on 16 vCPUs (AMD EPYC).", "Our DFT code, r²SCAN single point with band energies (20 atoms, 72 k-points, bands at 4 k-points): 16 s on 4 vCPUs (AMD EPYC).", "Our DFT code, HSE06 single point with band energies (20 atoms, 24 k-points, bands at 5 k-points): 71 s on 16 vCPUs (AMD EPYC).", "Our DFT code, r²SCAN DFPT Γ-point phonons, permittivity and Born charges with their ground state (20 atoms, 36 k-points, further k-points of its own for the field's response): 46 s on 16 vCPUs (AMD EPYC).", "pydefect, finite-size charge corrections, 19 runs: 2 to 4 s each on 4 vCPUs (AMD EPYC), summing to 52 s.", "Our DFT code, r²SCAN+rVV10 single point, 6 runs (1 k-point): from 20 s (81 atoms, charged cell) to 69 s (81 atoms, spin-polarised, charged cell) on 4 vCPUs (Intel Xeon), summing to 3.9 min.", "Our DFT code, r²SCAN+rVV10 single point with band energies (20 atoms, 72 k-points, bands at 4 k-points): 13 s on 4 vCPUs (Intel Xeon).", "Its runs, timed or not, include those on the perfect crystal, and any on an element, but not those behind its hull of competing phases."]}}